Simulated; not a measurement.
{"formula": "YbS", "space_group": "Fm-3m", "property": "relaxed structure and ground state", "method": {"name": "PBEsol", "program": "VASP 6.6.1", "in_general": "The crystal is relaxed with density functional theory in VASP, a plane-wave PAW code, using PBEsol, a GGA functional, with spin. DFT starts from a learned potential's guess (PET-MAD or PET-OMat) where that lies near the starting structure, and from the starting structure too where the guess goes far. A few collinear magnetic orders are tried wherever a moment survives, and the relaxation keeps the starting symmetry unless such an order lowers it. All this is at 0 K, for perfectly ordered crystals, without zero-point energy, spin–orbit coupling, a Hubbard U or long-range dispersion forces. VASP gives the energies, forces and stresses, and our own optimiser moves the atoms and the cell, with the stress corrected for the finite cutoff."}, "caution": "Some of these results are doubtful; see the notes after them.", "values": {"volume_Å3_per_atom": 20.34, "density_g_per_cm3": 8.37, "formation_energy_eV_per_atom": -2.224, "band_gap_eV": 0.0, "magnetic_order": "none"}, "structure": {"cell": {"a": 5.46}, "sites": [["Yb", "4a", 0, 0, 0], ["S", "4b", 0.5, 0.5, 0.5]], "relaxed_in": "PBEsol", "starting_structure": "a measured one from the Crystallography Open Database", "before_relaxation": {"space_group": "Fm-3m", "cell": {"a": 5.677}, "sites": [["Yb", "4a", 0, 0, 0], ["S", "4b", 0.5, 0.5, 0.5]]}}, "measured": ["Measured at an unlisted temperature: a = 5.677 Å (Valence Instab. Relat. Narrow-Band Phenom., Proc. Int. Conf., page 61, 1977; COD 1538573). The relaxed volume is 11.0% smaller."], "notes_on_the_results": {"notes": ["Relaxed YbS: space group Fm-3m, 2 atoms in the primitive cell, 20.34 Å³ per atom, 8.37 g/cm³", "Neighbours: Yb has 6 S at 2.73 Å [YbS₆ octahedron]. S has 6 Yb at 2.73 Å. The shortest Yb–Yb distance is 3.86 Å.", "Formation energy: −2.224 eV per atom, from fcc Yb (space group Fm-3m) and orthorhombic S₈ (space group Fddd).", "Magnetism: no moments. No lower state came from starting with parallel spins.", "Band gap (PBEsol): none, as the valence and conduction bands overlap, by at least 0.18 eV. The density of states at the Fermi level, averaged over about 0.1 eV, is 0.57 per eV per atom. But PBEsol puts ytterbium's filled 4f states too high, which often closes a gap. The electrons here nearly fill whole bands, so the real crystal may well be a semiconductor."], "on_the_method": {"caveats": ["The density of states at the Fermi level, averaged over about 0.1 eV, is 0.57 per eV per atom. But PBEsol puts ytterbium's filled 4f states too high, which often closes a gap."]}}, "run_times": {"this_calculation": ["VASP, PBEsol single point, 3 runs (2 atoms, light settings): from 10 s (1,024 k-points) to 15 s (1,024 k-points, spin-polarised) on 16 vCPUs (AMD EPYC), summing to 38 s.", "The learned potential PET-OMat, finite-difference Hessian to precondition DFT's relaxation, 2 runs (2 atoms): 8 to 9 s each on 4 vCPUs (AMD EPYC).", "VASP, PBEsol relaxation, 2 runs (2 atoms): 41 s (1,024 k-points, 5 steps) and 42 s (14×14×14 k-mesh, 3 steps) on 16 vCPUs (AMD EPYC).", "VASP, PBEsol single point with band energies (2 atoms, 10×10×10 k-mesh, bands at 108 k-points): 11 s on 16 vCPUs (AMD EPYC).", "Together these used 36 vCPU-minutes."]}}